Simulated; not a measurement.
{"formula": "MgPd2Zn2", "space_group": "C2/m", "property": "orbital make-up of the electronic states", "method": {"name": "r²SCAN, with Löwdin's projections of the states", "program": "our DFT code", "known_error": "In our tests on 61 crystals, our DFT code and VASP agreed within 0.05 eV on a centre and 1 point on a share nine times in ten, but another choice of orbitals often changes a share by 10 to 60% of itself, and typically moves a centre by 0.1 eV, or by 0.3 for an early metal's d and 0.7 for a metal's p."}, "notes": ["Our DFT code projects the states on free atoms' orbitals, made orthogonal by Löwdin's method, and our own script averages over energy, so counts and shares are approximate.", "A shell's centre is the mean energy of the middle 80% of its filled states, over all its element's atoms, and its marks are the means around their 10% and 90% points. Its count includes its share of the bonds, so a formally empty shell has one too.", "In our tests against measurement (in arXiv:1505.05245 and arXiv:2007.11150), r²SCAN put the d states of Zn and Cd 1.6 to 3.2 eV too high.", "Energies are from the Fermi level, and states are counted down to −12 eV, or −17 for Zn 3d. A shell may have gaps between its marks, so its centre is a mean and needn't be a level. Weight in a distant band can pull a mark far out, and the centre too.", "Densities of states are of both spins, and are converged to about 5%, except beside narrow peaks and in dips. Those at the Fermi level are averaged over about 0.1 eV, so beside a steep edge they take in its tail."], "caution": "Some of these results are doubtful; see the notes after them.", "values": {"filled_shells": {"Pd 4d": {"electrons_per_atom": 9.6, "centre_eV": -3.18, "lower_mark_eV": -4.8, "upper_mark_eV": -1.8}, "Zn 3d": {"electrons_per_atom": 10.0, "centre_eV": -7.42, "lower_mark_eV": -7.7, "upper_mark_eV": -6.9}}, "states_at_the_fermi_level_per_eV_per_atom": 0.23, "mean_states_per_eV_per_atom_in_ranges_from_the_fermi_level": {"−1.5 to 0 eV": 0.34, "−0.3 to 0 eV": 0.25, "0 to 0.3 eV": 0.21, "0 to 1.5 eV": 0.25}, "shares_at_the_fermi_level_percent": {"Pd 4d": 20, "Zn 3d": 1, "the rest": 79}, "states_at_the_fermi_level_per_eV_per_atom_of_its_element": {"Pd 4d": 0.11, "Zn 3d": 0.005}}, "structure": {"cell": {"a": 7.481, "b": 4.246, "c": 5.329, "beta": 119.44}, "sites": [["Mg", "2a", 0, 0, 0], ["Pd", "4i", 0.4036, 0, 0.1993], ["Zn", "4i", 0.203, 0, 0.6186]], "relaxed_in": "r²SCAN", "starting_structure": "a calculated one from the Alexandria database"}, "ground_state": {"method": "r²SCAN", "program": "our DFT code", "energy_above_hull_meV_per_atom": 54, "magnetic_order": "none"}, "notes_on_the_results": {"notes": ["Within 1.5 eV of the Fermi level the density of states, per eV and atom and averaged over about 0.1 eV, is highest (0.58) at the lower end of that range. Within 1.5 eV of the Fermi level it is lowest (0.20) at +0.20 eV.", "The rest of the states lies in shells that aren't named, such as most elements' outer s, or in no orbital, as between the atoms. At the Fermi level it is so large that the named shells are a poor description. Most metals' empty p shells aren't projected on, so their neighbours' counts and shares take in part of that weight."]}, "run_times": {"this_property": ["Our DFT code, r²SCAN single point with density of states (5 atoms, 10×10×10 k-mesh, 18×18×18 k-mesh for the density of states): 27 s on 16 vCPUs (AMD EPYC)."]}}